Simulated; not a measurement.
{"formula": "K2EuMgSb2", "space_group": "Pmc2_1", "property": "Mössbauer parameters", "of": {"nucleus": "151Eu"}, "method": {"name": "r²SCAN+rVV10", "program": "dft", "known_error": "In our tests its isomer shifts missed 26 measured ones by 1.3 mm/s on average, of a range of 14."}, "notes": ["The parameters are for atoms at rest. Velocities are for the γ ray of 21.54 keV. The coupling is eQVzz, for the ground level's tabulated quadrupole moment Q of +903 mb (Stone, IAEA, INDC(NDS)-0833, 2021).", "The isomer shift is against EuF₃, from the density at the nucleus by a straight line that is fitted to the measured shifts of 26 sites. It spreads the shifts of Eu(II) about half as widely again as they are measured. For Eu(III) it has held only in oxides and a fluoride. Beside Cl and Br, r²SCAN left that ion partly divalent, and its shift 4 mm/s too low. We haven't compared this nucleus's calculated couplings with measured ones.", "Spin–orbit coupling is left out, which can move the gradients at and beside Eu and Sb. In our tests it moved some heavy elements' by next to nothing, and Bi's in Bi₂Se₃ by over half.", "The gradients are those of the magnetic state, whose order, uneven filling of the orbitals or slight distortion can give a site a gradient or an asymmetry that the structure's symmetry forbids.", "The remaining notes are on the crystal's structure and ground state.", "r²SCAN can make the volume of a compound of divalent Eu 5% too small.", "r²SCAN puts europium's filled 4f states too high, so the real gap may be much wider than r²SCAN's.", "The ground state's two gaps alone don't show whether spin–orbit coupling has inverted the bands.", "r²SCAN+rVV10 can choose the wrong magnetic order, or give one to a crystal that really has none."], "caution": "The crystal's structure or ground state is in some doubt; see the notes after the results.", "structure": {"cell": {"a": 4.954, "b": 9.786, "c": 8.032}, "sites": [["K", "2a", 0, 0.1594, 0], ["K", "2b", 0.5, 0.0756, 0.304], ["Eu", "2a", 0, 0.4559, 0.3312], ["Mg", "2b", 0.5, 0.3263, 0.6747], ["Sb", "2a", 0, 0.1919, 0.581], ["Sb", "2b", 0.5, 0.3925, 0.0441]], "relaxed_in": "r²SCAN+rVV10", "starting_structure": "a calculated one, made by putting other elements into a structure from the Materials Project or the Crystallography Open Database and relaxing it with the learned potential PET-OMat"}, "values": {"sites": {"Eu": {"isomer_shift_mm_per_s": -11.4, "quadrupole_coupling_mm_per_s": 6.71, "Vzz_1e21_V_per_m2": 5.34, "asymmetry": 0.12, "Vzz_axis": "along b"}}}, "ground_state": {"method": "r²SCAN+rVV10", "program": "dft", "energy_above_hull_meV_per_atom": 1, "magnetic_order": "ferromagnetic", "kind_of_order_is_decided_in_this_method": false}, "notes_on_the_results": {"notes": ["No hyperfine field is given, since in our tests at Eu and Gd its contact part was 3 to 8 times the whole measured field.", "The remaining notes are on the crystal's structure and ground state.", "The magnetic order is undecided, since the lowest states are too close to rank with confidence."]}, "run_times": {"this_property": ["r²SCAN+rVV10 single point with electric field gradients (12 atoms, 96 k-points, spin-polarised): 1.8 min on 16 vCPUs (Intel Xeon)."]}}